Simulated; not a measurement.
{"formula": "Cs2SnSb2", "space_group": "Ibam", "property": "Bader charges", "method": {"name": "r²SCAN+rVV10, with Bader's analysis of the density", "program": "our DFT code", "known_error": "In our tests on over 100 crystals, our DFT code's and VASP's mean charges of an element differed by 0.01 e in the median, and by about 0.3 e at most, in perchlorates, where our DFT code's match a calculation with all the electrons."}, "notes": ["A Bader charge is not an oxidation state: in a salt it's usually smaller, and in an alloy it also counts how the atoms share the space.", "Our own script averages the atoms' charges, and gives any maximum of the density on a bond between two like atoms of a non-metal or metalloid to those atoms.", "The values leave out spin–orbit coupling.", "The remaining notes are on the crystal's structure and ground state.", "Without spin–orbit coupling, a narrow gap in r²SCAN+rVV10 of a compound of Sb, Te, Hg or Tl can be too wide as well as too narrow."], "values": {"mean_charges_e": {"Cs": 0.74, "Sn": 0.29, "Sb": -0.88}, "mean_basin_volumes_Å3": {"Cs": 44.3, "Sn": 27.2, "Sb": 56.4}}, "structure": {"cell": {"a": 8.05, "b": 15.502, "c": 7.447}, "sites": [["Cs", "8j", 0.1694, 0.358, 0], ["Sn", "4a", 0, 0, 0.25], ["Sb", "8j", 0.1768, 0.1037, 0]], "relaxed_in": "r²SCAN+rVV10", "starting_structure": "a calculated one, made by putting other elements into a structure from the Materials Project or the Crystallography Open Database and relaxing it with the learned potential PET-OMat"}, "ground_state": {"method": "r²SCAN+rVV10", "program": "our DFT code", "energy_above_hull_meV_per_atom": 0, "magnetic_order": "none"}, "run_times": {"this_property": ["Our DFT code, r²SCAN+rVV10 single point with Bader charges (10 atoms, 96 k-points): 48 s on 4 vCPUs (Intel Xeon)."]}}